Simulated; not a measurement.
{"formula": "Na2AlSi3O8(OH)", "space_group": "P-1", "property": "effective masses", "method": {"name": "r²SCAN without spin–orbit coupling or phonons, as the bare bands' conductivity masses, averaged over each edge's carriers at 300 K", "program": "The DFT code and BoltzTraP2 26.3.1", "known_error": "We have no test on bands as narrow as its holes', whose masses depend strongly on the functional, and whose real carriers often hop as small polarons, while in our tests the electrons' masses of 12 semiconductors were 8% off HSE06's."}, "notes": ["A carrier's mass is the harmonic mean over directions.", "The distance to the next band is the least at one k-point, among the states within 0.1 eV of the edge.", "Values are capped at 50 mₑ. A heavier mass is only rough, and the interpolation's noise can make it far too light.", "Coordinates of k are in the reciprocal axes of the conventional cell.", "The remaining notes are on the crystal's structure and ground state.", "The gap in r²SCAN is typically 20 to 30% too narrow, by our tests."], "structure": {"cell": {"a": 7.184, "b": 7.265, "c": 8.646, "alpha": 80.21, "beta": 79.17, "gamma": 64.34}, "sites": [["Na", "2i", 0.1151, 0.215, 0.0545], ["Na", "2i", 0.2615, 0.4132, 0.4429], ["Al", "2i", 0.4545, 0.8038, 0.8528], ["H", "2i", 0.0866, 0.4337, 0.7498], ["Si", "2i", 0.0823, 0.0941, 0.6939], ["Si", "2i", 0.3068, 0.9453, 0.3636], ["Si", "2i", 0.3934, 0.4021, 0.813], ["O", "2i", 0.0266, 0.331, 0.6472], ["O", "2i", 0.126, 0.9558, 0.269], ["O", "2i", 0.1397, 0.4997, 0.8195], ["O", "2i", 0.2018, 0.9977, 0.8502], ["O", "2i", 0.2309, 0.9543, 0.5504], ["O", "2i", 0.3649, 0.1334, 0.2869], ["O", "2i", 0.4567, 0.2371, 0.9653], ["O", "2i", 0.4771, 0.5764, 0.7958], ["O", "2i", 0.4942, 0.278, 0.6524]], "relaxed_in": "r²SCAN", "starting_structure": "a measured one from the Crystallography Open Database"}, "values": {"electron_mass_mₑ": 0.51, "electron_masses_by_direction_mₑ": {"at 9° from [011]": 0.5, "at 11° from the normal to the bc plane": 0.51, "at 16° from [01−1]": 0.52}, "electron_density_of_states_mass_mₑ": 0.5, "effective_density_of_conduction_states_at_300_K_per_cm3": 9e+18, "conduction_bottom_at": "Γ", "distance_to_the_next_conduction_band_eV": 2.16, "hole_mass_mₑ": 18, "hole_masses_by_direction_mₑ": {"at 4° from [110]": 11, "at 9° from [1−10]": 15, "at 10° from the normal to the ab plane": "over 50"}, "hole_density_of_states_mass_mₑ": 18, "effective_density_of_valence_states_at_300_K_per_cm3": 1.9e+21, "valence_top_at": "near k = (0.33, 0.11, 0.08)", "distance_to_the_next_valence_band_eV": 0.0}, "ground_state": {"method": "r²SCAN", "program": "dft", "energy_above_hull_meV_per_atom": 0, "magnetic_order": "none"}, "notes_on_the_results": {"notes": ["Holes, whose edge lies at a point near k = (0.33, 0.11, 0.08): 10.8 mₑ at 4° from [110], 15.4 at 9° from [1−10] and 90 at 10° from the normal to the ab plane, with a harmonic mean of 17.8. Their density-of-states mass, with all bands and valleys, is 17.7 mₑ. At the edge's own wavevector, the next band lies 0.07 eV lower. Among the states within 0.1 eV of the edge, that vertical distance falls to zero."]}, "run_times": {"this_property": ["r²SCAN single point with band energies, 6 runs (32 atoms, 36 k-points): from 7 s (bands at 1 k-point) to 38 s (bands at 303 k-points) on 16 vCPUs (AMD EPYC), summing to 2.4 min.", "BoltzTraP2, band interpolation and Boltzmann transport (32 atoms, 7 bands, 601 irreducible k-points): 10 s on 4 vCPUs (AMD EPYC).", "Together these used 39 vCPU-minutes."]}}